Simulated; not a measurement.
{"material": "amorphous Sb₅₉S₂₉Te₁₂", "family": "selector and phase-change alloys", "design": {"base": "Sb", "second": "S", "second_percent": 29, "third": "Te", "third_percent": 12, "fourth": null, "fourth_percent": 0}, "nominal_atomic_percent": {"S": 29.0, "Sb": 59.0, "Te": 12.0}, "method": "One cell of this glass, which learned potentials quenched from the melt and DFT then relaxed. One cell's values scatter about the glass's. The melts were cooled under a load, which was chosen to bring six trial glasses near their measured densities. So fast a quench leaves more disorder than a real glass has, and the composition may really crystallise or unmix. VASP then calculated the cells in r²SCAN+rVV10 at one k-point, without spin. A cell counts as relaxed if no force is over 0.15 eV/Å. A learned potential proposes how the ions follow a strain or a field, and directions in which it slides are pinned. That can leave one cell's modulus a fifth too high. The moduli are Voigt's averages, an upper bound. Neighbours are counted within 0.4 Å of the sum of their covalent radii but not across four-membered rings, and their means are over the atoms. The mean bond length averages each kind of bond's median. The formation energy is from the elements' crystals and molecules, whose runs had their own cutoff and k-meshes, with no correction. The electrons' responses are plain r²SCAN's. The spectrum is of independent electrons on a finer mesh, with the empty bands raised by HSE06's shift. Tauc's line is fitted where α is 100,000 to 400,000 per cm. The index is at 1550 nm, from that spectrum alone. The index leaves out the defects' absorption, below the Tauc gap or under 0.25 eV in r²SCAN. A nearly gapless cell's index can be a fifth from the others'.", "check_against_measurements": {"summary": "Against measurements on chalcogenide films and glasses, this method's mean error, and its root-mean-square error in a change, were: density 3% low and 4% (32 cases, and 1 with no value); Young's modulus 14% low and 20% (32 cases); index 7% high and 11% (18 cases); dielectric constant κ 4% high and 24% (8 cases, and 2 with no value); Tauc gap 22% low and 29% (27 cases). Over amorphous materials of all sorts, they were 1% high and 2% for 50 bond lengths, and 1% high and 13% for 53 coordination numbers. Between like materials the Tauc gap did no better than predicting no change. There were too few cases to judge dielectric constant κ. No formation energy or thermal conductivity was compared.", "properties": {"density": {"bar": "met", "least_change_taken_as_resolved": "10%"}, "Young's modulus": {"bar": "missed, with an error in a change of 20%, against a bar of 13% and 44% for predicting no change", "least_change_taken_as_resolved": "22%"}, "refractive index": {"bar": "missed, with an error in a change of 11%, against a bar of 3.5% and 22% for predicting no change", "least_change_taken_as_resolved": "13%"}, "mean bond length": {"bar": "missed, with an error in a change of 2.7% among films, against a bar of 2% and 22% for predicting no change", "least_change_taken_as_resolved": "4%"}, "mean coordination number": {"bar": "missed, with an error in a change of 13% (15% among films), against a bar of 10% and 69% for predicting no change", "least_change_taken_as_resolved": "17%"}}, "failed": {"Tauc gap, between like materials": "an error in a change of 29%, against a bar of 9% and 24% for predicting no change"}}, "atoms_in_the_cell": {"S": 29, "Sb": 58, "Te": 12}, "density_g_per_cm3": 5.249, "youngs_modulus_gpa": 26.391, "mean_coordination": 2.687, "mean_bond_length_angstrom": 2.728, "formation_energy_ev_per_atom": -0.049, "refractive_index": 4.555, "tauc_gap_ev": 0.607, "bulk_modulus_gpa": 19.989, "shear_modulus_gpa": 10.309, "hse06_gap_between_levels_at_gamma_ev": 0.638, "failures": ["It gave no response to a field. The electrons didn't reach self-consistency."], "structure_from_the_learned_potential": {"cubic_cell_side_angstrom": 14.272, "positions_angstrom": {"S": [[12.71, 5.209, 12.692], [1.23, 6.462, 0.788], [8.919, 6.362, 13.341], [12.598, 9.192, 10.408], [1.579, 12.973, 2.908], [10.589, 0.515, 10.597], [1.635, 3.425, 12.732], [5.343, 10.335, 9.679], [2.468, 2.856, 9.593], [9.105, 6.214, 2.803], [5.023, 4.966, 11.412], [9.734, 2.67, 13.304], [7.492, 0.132, 3.269], [9.571, 5.015, 6.234], [12.85, 1.212, 13.304], [13.51, 12.562, 10.588], [8.811, 9.278, 11.393], [2.393, 2.249, 6.089], [1.659, 1.22, 0.902], [12.411, 1.77, 2.375], [10.483, 13.173, 7.489], [2.32, 4.115, 3.031], [12.061, 7.038, 1.323], [9.579, 4.15, 10.138], [13.403, 3.578, 5.395], [12.577, 5.581, 8.695], [7.321, 0.249, 6.887], [0.926, 12.724, 13.5], [10.311, 1.384, 5.152]], "Sb": [[9.119, 11.481, 10.295], [8.833, 13.435, 5.193], [13.642, 11.181, 5.869], [4.361, 1.915, 11.767], [5.298, 8.932, 5.523], [3.669, 8.299, 7.861], [2.277, 10.048, 11.102], [8.408, 2.597, 6.64], [10.956, 5.209, 4.254], [1.987, 6.195, 6.745], [0.054, 2.922, 0.247], [3.589, 6.11, 13.132], [5.352, 11.874, 2.797], [7.399, 10.139, 8.309], [5.92, 3.785, 7.968], [13.535, 1.317, 4.526], [10.226, 9.743, 0.297], [11.552, 9.592, 2.885], [5.356, 8.445, 13.096], [4.908, 0.887, 3.673], [10.857, 7.875, 11.678], [6.899, 3.764, 1.073], [11.44, 2.644, 11.49], [10.154, 2.619, 3.011], [14.149, 10.005, 1.586], [13.961, 10.756, 12.236], [7.926, 0.108, 13.297], [5.419, 12.79, 9.371], [1.64, 7.051, 11.108], [4.292, 9.205, 2.807], [0.664, 3.178, 7.557], [5.283, 5.304, 4.891], [5.592, 1.343, 0.172], [7.973, 11.123, 1.686], [12.856, 8.379, 5.761], [13.713, 7.314, 13.622], [4.896, 5.655, 1.909], [0.401, 0.157, 11.7], [11.592, 11.022, 8.817], [6.837, 3.074, 4.004], [1.944, 1.705, 3.383], [4.713, 1.129, 6.581], [6.548, 7.98, 1.437], [10.3, 6.462, 9.118], [0.144, 4.396, 11.001], [10.32, 5.345, 0.831], [11.142, 1.083, 8.274], [3.591, 4.986, 9.374], [4.25, 12.55, 0.202], [7.56, 6.918, 5.701], [1.463, 10.724, 3.899], [3.701, 12.726, 7.079], [0.193, 5.284, 2.765], [8.099, 4.154, 12.178], [13.727, 12.864, 1.416], [6.192, 11.616, 5.989], [9.373, 13.674, 1.458], [14.214, 7.556, 8.332]], "Te": [[13.992, 0.589, 8.267], [11.099, 12.235, 13.695], [10.396, 8.98, 7.192], [8.633, 10.046, 4.188], [3.402, 13.404, 11.247], [6.588, 11.856, 13.025], [11.831, 12.276, 3.869], [3.085, 9.873, 14.038], [1.631, 10.267, 8.14], [1.338, 7.414, 4.296], [6.68, 1.883, 10.157], [6.874, 6.553, 8.444]]}}, "structure_relaxed_by_dft": {"cubic_cell_side_angstrom": 14.443, "positions_angstrom": {"S": [[12.86, 5.305, 12.87], [1.389, 6.533, 0.685], [9.047, 6.551, 13.67], [12.603, 9.303, 10.442], [1.474, 12.935, 2.831], [10.782, 0.763, 10.477], [1.318, 3.147, 12.699], [5.357, 10.432, 9.861], [2.586, 3.371, 9.728], [9.362, 6.323, 2.798], [5.168, 5.354, 11.413], [9.775, 2.827, 13.323], [7.503, 14.208, 3.643], [9.782, 5.343, 6.281], [12.77, 1.13, 13.428], [13.568, 12.685, 10.713], [8.915, 9.354, 11.445], [2.723, 2.287, 6.113], [1.446, 1.078, 0.832], [12.624, 1.605, 2.44], [11.135, 13.545, 7.471], [2.38, 3.916, 2.848], [12.314, 7.12, 1.309], [9.819, 4.262, 10.08], [13.912, 3.761, 5.152], [12.778, 5.678, 8.738], [7.665, 0.334, 7.325], [0.83, 12.67, 13.629], [10.566, 1.311, 5.22]], "Sb": [[9.23, 11.599, 10.442], [9.176, 13.664, 5.622], [13.608, 11.256, 5.799], [4.422, 2.082, 12.141], [5.39, 9.136, 5.504], [3.515, 8.566, 7.692], [2.162, 10.004, 11.086], [8.572, 2.67, 7.234], [11.1, 5.22, 4.237], [1.883, 6.388, 6.647], [14.232, 2.782, 0.202], [3.354, 5.947, 13.366], [5.231, 11.956, 2.603], [7.399, 10.322, 8.459], [6.129, 3.607, 8.473], [13.926, 1.388, 4.501], [10.1, 9.839, 0.242], [11.53, 9.652, 2.829], [5.058, 8.298, 13.236], [5.645, 1.337, 4.085], [10.987, 8.048, 11.939], [7.18, 3.647, 0.878], [11.429, 2.91, 11.486], [10.263, 2.503, 3.093], [14.122, 10.034, 1.558], [14.011, 10.804, 12.268], [7.83, 0.045, 13.582], [5.518, 12.89, 9.645], [1.692, 7.006, 11.159], [4.237, 9.252, 2.812], [1.12, 3.246, 7.718], [5.631, 5.369, 4.822], [5.518, 1.316, 0.328], [7.984, 11.268, 1.809], [12.769, 8.454, 5.779], [13.938, 7.368, 13.871], [5.204, 5.523, 1.873], [0.227, 0.097, 11.99], [11.684, 11.146, 8.89], [7.575, 3.334, 4.6], [2.106, 1.496, 3.197], [4.883, 1.151, 6.929], [6.468, 8.049, 1.379], [10.517, 6.538, 9.351], [14.43, 4.479, 11.09], [10.528, 5.423, 0.814], [11.697, 1.323, 8.271], [3.749, 5.617, 9.483], [4.165, 12.553, 14.385], [7.807, 7.065, 5.857], [1.269, 10.702, 3.889], [3.859, 12.896, 7.256], [0.155, 4.906, 2.937], [7.979, 4.382, 12.535], [13.856, 12.921, 1.342], [6.292, 11.801, 6.106], [9.387, 13.832, 1.514], [14.265, 7.681, 8.263]], "Te": [[0.058, 0.733, 8.683], [10.998, 12.36, 13.872], [10.388, 9.278, 7.172], [8.507, 10.009, 4.196], [3.322, 14.062, 11.138], [6.569, 11.982, 13.034], [11.789, 12.346, 3.814], [2.959, 9.956, 14.146], [1.491, 10.525, 8.233], [1.125, 7.305, 4.116], [6.876, 1.933, 10.723], [7.143, 6.491, 8.556]]}}, "run_times": ["melt and quench on a learned NEP in LAMMPS, and an anneal on PET-MAD-S 1.6, 6 runs (99 to 101 atoms): 964 to 1,378 s each on 4 vCPUs (AMD EPYC).", "r²SCAN+rVV10 relaxation in VASP, 6 runs (99 to 101 atoms): 595 to 1,883 s each on 16 vCPUs (AMD EPYC).", "r²SCAN response to a field in VASP, with no result, 3 runs: 148 to 6,172 s each on 16 vCPUs (AMD EPYC).", "r²SCAN+rVV10 elastic constants in VASP, 6 runs (99 to 101 atoms): 772 to 4,244 s each on 16 vCPUs (AMD EPYC, Intel Xeon).", "HSE06 levels in VASP, 4 runs (99 to 101 atoms): 155 to 190 s each on 16 vCPUs (AMD EPYC, Intel Xeon).", "r²SCAN optical spectrum in VASP, 4 runs (99 to 101 atoms): 380 to 905 s each on 16 vCPUs (AMD EPYC, Intel Xeon).", "r²SCAN response to a field in VASP (101 atoms): 4,075 s on 16 vCPUs (AMD EPYC).", "r²SCAN+rVV10 force constants in VASP (101 atoms): 733 s on 16 vCPUs (AMD EPYC)."]}